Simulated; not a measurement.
{"defect": "a vacancy of O", "place": "2.6 Å into the monoclinic ZrO₂ from interface 2, monoclinic ZrO₂(001) over amorphous SiO₂", "stack": "monoclinic ZrO₂(001) on amorphous SiO₂", "series": ["the O vacancy in a stack of monoclinic ZrO₂(001) on amorphous SiO₂, by its depth at interface 2, monoclinic ZrO₂(001) over amorphous SiO₂"], "model": "The clean cell has 267 atoms and is 11.6 × 11.7 Å in the plane. It repeats 13 Å of monoclinic ZrO₂ and 14 Å of amorphous SiO₂, with no vacuum. The periodic stack has 13 Å of monoclinic ZrO₂(001), at its own lattice, and 14 Å of amorphous SiO₂, with two abrupt interfaces and no hydrogen. The glass was melted and quenched between the crystal's faces, with springs to keep the crystal whole, on the learned potential NEP89, and then annealed on the learned potential PET-MAD, while a restraint kept the layers from polarising along the normal. This one was chosen from 8 that r²SCAN relaxed, by their energies, gaps, built-in fields and odd coordinations. It was made with Hf, of which Zr then replaced all. r²SCAN aged it by keeping whichever of 419 local disturbances lowered it, and relaxed its atoms and its period. It is one model of many possible local structures.", "method": "Plane-wave PAW DFT in our DFT code, with waves that fade out about a cutoff of 510 eV and end at 561, the one k-point (¼, ¼, ¼) and 0.01 eV of Gaussian smearing. The meta-GGA r²SCAN and the screened hybrid HSE06 each relaxed all the atoms, at a fixed lattice. The learned potential PET-MAD, which knows no charge, relaxed 40 starts near this site and proposed 8 forms. Rough neutral single points, and then the relaxed states' orbitals, suggested which charges could be stable with the Fermi level between about -0.2 and 5.5 eV on HSE06's scale below. No charge past ±4 was tried, nor past ±2 in a cell that differs from the clean one only by an O atom or an added H. r²SCAN relaxed the likeliest forms, and some that were built by rule, with the charge +2, +1 or 0. In each charge that it held, it also relaxed any new form among the lowest two that another learned potential found from those forms and 32 or more distortions. That search had two rounds, whose starts and forms are counted together, repeats included. The second had more and other distortions, and handed up to twice as many forms to r²SCAN. HSE06 relaxed the lowest of them and further starts, with the charge +2, +1 or 0. Each charge's lowest state was then solved again, in every functional, with a free spin and a search for lower electronic states. A charge counts only if it stays at the defect. Its periodic images are removed by this study's own solution of Komsa and Pasquarello's model, with a Gaussian charge and a fitted dipole between layers of calculated permittivity, lined up at the far atoms. As a check, HSE06 relaxed each state again in a cell of twice the area, without that search. A layer's band edges are calculated apart, in the same functional on a k-mesh, and lined up by the potential at its inner atoms. They are the bulk material's, and lack a thin layer's confinement, though a monolayer's are those of the lone sheet. A crystal's have r²SCAN's shift from spin–orbit coupling, which nothing else has, and a glass's lie in the tails of its bands. No energy has vibrations or temperature.", "known_errors": "Against 10 measured levels of dangling bonds at Si and SiC under SiO₂, HSE06 was 0.58 eV off on average (28% of the gap). That failed our check, as it did no better between like cases than predicting no change. On Si its +1/0 levels were on average 0.31 eV too low (28%), and its 0/−1 levels 0.13 eV too high (12%). On SiC those of a C adatom over a second-layer C, which may not be the measured centre, were 2.01 eV too high (62%). Against 46 measured levels of main-group defects in bulk crystals, placed in the middle of such stacks' channels, HSE06 gave a value for 43, and was 0.13 eV off on average (7% of the gap). That missed our marks, but beat predicting no change between like cases. Against 24 measured levels of transition metals placed likewise, HSE06 was 0.18 eV off on average (13% of the gap). That passed our check. Against 9 measured levels in insulators, which are less surely assigned, HSE06 gave a value for 7, and was 0.54 eV off on average (8% of the insulator's calculated gap), mostly too low. That missed our marks, but beat predicting no change between like cases. Against 36 measured valence offsets at insulators, HSE06 was 0.73 eV off on average (36% of their size), mostly too low. That missed our marks, but beat predicting no change between like cases. HSE06's isotropic hyperfine couplings were a median of 22% from 9 measured ones. That missed our marks, but beat predicting no change between like cases. A 4×4 k-mesh moved r²SCAN's formation energies of seven defects by up to 0.03 eV (about 1%) in a stack on Si that is 12 Å wide, and a Si vacancy's by 0.18 eV (about 5%) in one of 11 Å. The search for forms had one round unless the method says two, and it can miss a lower one, above all in a glass. After one round, a harder search put some charge over 0.1 eV lower in r²SCAN in 18 of 70 random defects, by 0.55 eV on average (19% of those formation energies) and up to 1.3. After two, a third round did so in 8 of 50 others, by 0.47 eV on average (23% of those formation energies) and up to 1.0. A state with fewer than two unpaired electrons had our DFT code's light search for lower electronic states, and its standard one lowered none of 180 such states. In 139 defects, VASP's r²SCAN levels on the same structures differed by 0.02 eV on average (0.8% of the first layer's HSE06 gap).", "conventions": "Edges, levels and orbitals count from each functional's own valence edge of monoclinic ZrO₂, where that layer comes nearest to the defect. A formation energy has the Fermi level there, and exchanges atoms with O₂ molecules. Atoms keep their numbers in the clean stack. The near atoms' places count from the defect's centre, with z across the layers. Each is at its periodic image nearest that, so a bond may cross the cell's edge. An IAO charge is an atom's charge in our DFT code's intrinsic atomic orbitals. A distortion includes any shift of whole layers against each other, which so small a cell can exaggerate.", "the_site_in_the_clean_stack_in_HSE06": {"atoms": [{"atom": "O120", "bonds_angstrom": ["Zr 2.198", "Zr 2.198", "Zr 2.216", "Zr 2.285"], "bond_angles_degrees": [100.5, 101.9, 102.2, 106.0, 114.6, 128.1], "iao_charge": -0.85}], "distances_between_its_neighbours_angstrom": [3.38, 3.43, 3.44, 3.58, 3.79, 4.03]}, "band_edges_eV": {"HSE06": {"monoclinic ZrO₂": {"valence": 0.0, "conduction": 5.21}, "amorphous SiO₂": {"valence": -0.62, "conduction": 6.86}}, "HISS": {"monoclinic ZrO₂": {"valence": 0.0, "conduction": 6.04}, "amorphous SiO₂": {"valence": -0.68, "conduction": 7.86}}, "TASK": {"monoclinic ZrO₂": {"valence": 0.0, "conduction": 4.91}, "amorphous SiO₂": {"valence": -0.53, "conduction": 7.97}}, "r²SCAN": {"monoclinic ZrO₂": {"valence": 0.0, "conduction": 4.15}, "amorphous SiO₂": {"valence": -0.46, "conduction": 5.9}}, "G₀W₀ from HSE06, in the bulk crystal, on HSE06's scale, with no like correction to the defect's levels": {"known_error": "G₀W₀'s edges aren't shown to be better than the hybrids'. It has no vertex terms or vibrations, its gap of Si is 1.41 eV, or 26% over the 1.12 measured at room temperature, and a start from r²SCAN made seven crystals' gaps 6 to 15% narrower.", "monoclinic ZrO₂": {"valence": -0.73, "conduction": 5.27}}}, "lowest held charges as the Fermi level rises through the gap of monoclinic ZrO₂": {"HSE06": ["+2", "+1", "0"], "HISS": ["+2", "+1", "0"], "TASK": ["+2", "+1", "0"], "r²SCAN": ["+2", "+1", "0"]}, "charge_transition_levels": [{"charges": "+2/+1", "eV": {"HSE06": 3.79, "HISS": 4.38, "TASK": 3.67, "r²SCAN": 3.04}, "against monoclinic ZrO₂": {"in the gap": ["HSE06", "HISS", "TASK", "r²SCAN"]}, "in_HSE06": {"both_charges_can_be_the_lowest": true, "mass_weighted_distortion_angstrom_root_u": 3.7, "from the edges of monoclinic ZrO₂, eV": {"over_valence": 3.79, "under_conduction": 1.42}, "from the edges of amorphous SiO₂, eV": {"over_valence": 4.41, "under_conduction": 3.07}, "at the fixed atoms of charge +2": {"vertical_level_eV": 5.04, "relaxation_energy_eV": 1.25}, "at the fixed atoms of charge +1": {"vertical_level_eV": 2.42, "relaxation_energy_eV": 1.37}, "eV in a cell of twice the area": 3.78}}, {"charges": "+1/0", "eV": {"HSE06": 3.96, "HISS": 4.59, "TASK": 3.76, "r²SCAN": 3.25}, "against monoclinic ZrO₂": {"in the gap": ["HSE06", "HISS", "TASK", "r²SCAN"]}, "in_HSE06": {"both_charges_can_be_the_lowest": true, "mass_weighted_distortion_angstrom_root_u": 3.1, "from the edges of monoclinic ZrO₂, eV": {"over_valence": 3.96, "under_conduction": 1.25}, "from the edges of amorphous SiO₂, eV": {"over_valence": 4.57, "under_conduction": 2.9}, "at the fixed atoms of charge +1": {"vertical_level_eV": 4.94, "relaxation_energy_eV": 0.98}, "at the fixed atoms of charge 0": {"vertical_level_eV": 2.93, "relaxation_energy_eV": 1.03}, "eV in a cell of twice the area": 3.95}}], "U = E(q+1) + E(q−1) − 2E(q), in eV, by q": {"+1": {"HSE06": 0.17, "HISS": 0.21, "TASK": 0.1, "r²SCAN": 0.21}}, "charge_states": [{"charge": "+2", "formation_energy_eV": {"HSE06": -1.63, "HISS": -2.39, "r²SCAN": 0.07}, "in_HSE06": {"net_spin_moment_mu_B": 0, "atoms": [{"atom": "Zr13", "bonds_angstrom": {"O82": 1.967, "O99": 2.056, "O107": 2.098, "O76": 2.135, "O69": 2.137, "O125": 2.149}, "iao_charge": 1.55, "iao_charge_in_the_clean_stack": 1.57}, {"atom": "Zr9", "bonds_angstrom": {"O128": 1.968, "O107": 2.048, "O100": 2.07, "O243": 2.126, "O209": 2.133, "O217": 2.234}, "iao_charge": 1.62, "iao_charge_in_the_clean_stack": 1.64}, {"atom": "Zr20", "bonds_angstrom": {"O86": 2.003, "O51": 2.06, "O100": 2.061, "O76": 2.131, "O101": 2.14, "O65": 2.239}, "iao_charge": 1.6, "iao_charge_in_the_clean_stack": 1.61}, {"atom": "Zr4", "bonds_angstrom": {"O203": 1.883, "O131": 1.941, "O126": 1.999, "O209": 2.134, "O137": 2.473, "O101": 2.646}, "iao_charge": 1.62, "iao_charge_in_the_clean_stack": 1.65}], "distances_across_the_defect_angstrom": {"Zr13–Zr9": 3.65, "Zr9–Zr20": 3.72, "Zr13–Zr20": 3.77, "Zr9–Zr4": 4.09, "Zr20–Zr4": 4.25, "Zr13–Zr4": 4.46}, "largest_move_of_a_host_atom_angstrom": {"within 5 Å": 0.44, "beyond": 0.22}, "localised_orbitals": [{"eV": 4.75, "spin": "both", "filling": 0.0, "share_on_the_near_atoms": 0.66, "largest_shares": {"Zr9": 0.13, "Zr13": 0.12, "Zr20": 0.08, "O209": 0.06}}], "included_correction_for_periodic_images_eV": 0.11, "near_atoms_angstrom": {"O209": [-0.42, 0.15, -2.03], "Zr13": [1.7, 1.05, 1.25], "O76": [0.25, -0.05, 2.36], "Zr9": [-1.0, 1.96, -1.05], "Zr20": [-1.72, -0.47, 1.67], "O100": [-1.96, 1.31, 0.67], "O101": [-1.44, -1.99, 0.19], "O107": [0.5, 2.46, 0.25], "Zr4": [0.27, -1.85, -1.82], "O99": [2.47, -0.81, 0.83], "O125": [2.57, 1.37, -0.7], "O131": [2.16, -1.39, -1.88], "Si180": [-1.87, -0.14, -2.88], "O217": [-2.73, 0.98, -2.07], "O137": [-2.12, -1.66, -2.4], "Zr7": [3.51, -0.4, -0.94], "O126": [0.32, -3.6, -0.85], "O69": [1.16, 2.39, 2.82], "O65": [-1.25, -2.32, 2.85], "O243": [0.11, 2.99, -2.54], "O51": [-2.0, 0.58, 3.42], "O128": [-2.05, 3.6, -0.79], "O82": [3.44, 1.67, 1.93], "O203": [0.11, -2.21, -3.66], "O86": [-3.63, -0.89, 2.11]}}, "change of HSE06's formation energy in a cell of twice the area, eV": 0.02}, {"charge": "+1", "formation_energy_eV": {"HSE06": 2.16, "HISS": 1.99, "r²SCAN": 3.11}, "in_HSE06": {"net_spin_moment_mu_B": 1, "atoms": [{"atom": "Zr13", "bonds_angstrom": {"O82": 2.023, "O99": 2.076, "O107": 2.107, "O76": 2.137, "O69": 2.142, "O125": 2.167}, "iao_charge": 1.45, "iao_charge_in_the_clean_stack": 1.57}, {"atom": "Zr9", "bonds_angstrom": {"O128": 2.049, "O107": 2.066, "O100": 2.088, "O209": 2.114, "O243": 2.164, "O217": 2.275}, "iao_charge": 1.49, "iao_charge_in_the_clean_stack": 1.64}, {"atom": "Zr20", "bonds_angstrom": {"O86": 2.05, "O100": 2.066, "O51": 2.085, "O76": 2.13, "O101": 2.149, "O65": 2.27}, "iao_charge": 1.5, "iao_charge_in_the_clean_stack": 1.61}, {"atom": "Zr4", "bonds_angstrom": {"O203": 1.901, "O131": 1.945, "O126": 2.019, "O209": 2.136, "O137": 2.482, "O101": 2.566}, "iao_charge": 1.58, "iao_charge_in_the_clean_stack": 1.65}], "distances_across_the_defect_angstrom": {"Zr13–Zr9": 3.47, "Zr9–Zr20": 3.55, "Zr13–Zr20": 3.59, "Zr9–Zr4": 3.86, "Zr20–Zr4": 4.05, "Zr13–Zr4": 4.29}, "largest_move_of_a_host_atom_angstrom": {"within 5 Å": 0.25, "beyond": 0.13}, "hirshfeld_spins": {"Zr9": 0.23, "Zr13": 0.2, "Zr20": 0.18, "Zr4": 0.09}, "hyperfine_couplings_MHz": [{"atom": "Zr13", "isotope": "Zr-91", "isotropic": -29.0, "principal_values": [-52.6, -18.5, -15.8]}, {"atom": "Zr9", "isotope": "Zr-91", "isotropic": -14.5, "principal_values": [-31.9, -8.6, -3.1]}, {"atom": "O209", "isotope": "O-17", "isotropic": -12.4, "principal_values": [-21.6, -7.9, -7.7]}, {"atom": "Zr20", "isotope": "Zr-91", "isotropic": -3.4, "principal_values": [-18.3, 3.2, 5.0]}], "localised_orbitals": [{"eV": 2.86, "spin": "up", "filling": 1.0, "share_on_the_near_atoms": 0.88, "largest_shares": {"Zr9": 0.17, "Zr13": 0.16, "Zr20": 0.13, "O209": 0.08}}, {"eV": 4.65, "spin": "down", "filling": 0.0, "share_on_the_near_atoms": 0.81, "largest_shares": {"Zr9": 0.17, "Zr13": 0.14, "Zr20": 0.14, "Zr4": 0.06}}], "included_correction_for_periodic_images_eV": 0.03, "near_atoms_angstrom": {"O209": [-0.44, 0.2, -2.23], "Zr13": [1.61, 1.04, 1.23], "Zr9": [-0.93, 1.84, -0.99], "Zr20": [-1.63, -0.44, 1.63], "Zr4": [0.23, -1.77, -1.71], "O76": [0.29, -0.07, 2.49], "O101": [-1.48, -2.02, 0.19], "O100": [-2.03, 1.37, 0.71], "O107": [0.53, 2.57, 0.27], "O99": [2.53, -0.79, 0.89], "O125": [2.54, 1.37, -0.7], "O131": [2.14, -1.38, -1.82], "Si180": [-1.91, -0.14, -2.93], "O217": [-2.74, 0.96, -2.05], "O137": [-2.15, -1.65, -2.4], "Zr7": [3.51, -0.39, -0.91], "O126": [0.33, -3.58, -0.82], "O69": [1.13, 2.39, 2.83], "O65": [-1.24, -2.31, 2.85], "O243": [0.14, 2.98, -2.5], "O51": [-1.98, 0.6, 3.4], "O128": [-2.0, 3.57, -0.76], "O203": [0.13, -2.24, -3.55], "O86": [-3.59, -0.84, 2.06], "O82": [3.41, 1.68, 1.91]}}, "change of HSE06's formation energy in a cell of twice the area, eV": 0.01}, {"charge": "0", "formation_energy_eV": {"HSE06": 6.12, "HISS": 6.57, "r²SCAN": 6.37}, "in_HSE06": {"net_spin_moment_mu_B": 0, "atoms": [{"atom": "Zr13", "bonds_angstrom": {"O99": 2.085, "O82": 2.091, "O107": 2.107, "O76": 2.131, "O69": 2.153, "O125": 2.182}, "iao_charge": 1.38, "iao_charge_in_the_clean_stack": 1.57}, {"atom": "Zr9", "bonds_angstrom": {"O107": 2.085, "O100": 2.099, "O209": 2.104, "O128": 2.127, "O243": 2.216, "O217": 2.286}, "iao_charge": 1.37, "iao_charge_in_the_clean_stack": 1.64}, {"atom": "Zr20", "bonds_angstrom": {"O100": 2.061, "O86": 2.113, "O51": 2.12, "O76": 2.125, "O101": 2.146, "O65": 2.324}, "iao_charge": 1.39, "iao_charge_in_the_clean_stack": 1.61}, {"atom": "Zr4", "bonds_angstrom": {"O203": 1.945, "O131": 1.954, "O126": 2.049, "O209": 2.144, "O101": 2.48, "O137": 2.505}, "iao_charge": 1.51, "iao_charge_in_the_clean_stack": 1.65}], "distances_across_the_defect_angstrom": {"Zr13–Zr9": 3.36, "Zr9–Zr20": 3.41, "Zr13–Zr20": 3.44, "Zr9–Zr4": 3.64, "Zr20–Zr4": 3.81, "Zr13–Zr4": 4.09}, "largest_move_of_a_host_atom_angstrom": {"within 5 Å": 0.12, "beyond": 0.05}, "localised_orbitals": [{"eV": 3.29, "spin": "both", "filling": 1.0, "share_on_the_near_atoms": 0.89, "largest_shares": {"Zr9": 0.2, "Zr20": 0.16, "Zr13": 0.16, "Zr4": 0.1}}], "included_correction_for_periodic_images_eV": 0.0, "near_atoms_angstrom": {"Zr9": [-0.89, 1.76, -0.97], "Zr13": [1.55, 1.01, 1.21], "Zr20": [-1.55, -0.41, 1.57], "Zr4": [0.2, -1.67, -1.57], "O209": [-0.43, 0.23, -2.34], "O101": [-1.5, -2.06, 0.2], "O76": [0.32, -0.1, 2.53], "O100": [-2.09, 1.38, 0.71], "O107": [0.56, 2.61, 0.26], "O99": [2.57, -0.78, 0.93], "O125": [2.56, 1.38, -0.69], "O131": [2.13, -1.39, -1.75], "Si180": [-1.92, -0.15, -2.95], "O217": [-2.74, 0.95, -2.05], "O137": [-2.17, -1.64, -2.38], "Zr7": [3.51, -0.38, -0.9], "O126": [0.34, -3.56, -0.79], "O69": [1.11, 2.37, 2.82], "O243": [0.18, 2.98, -2.48], "O65": [-1.23, -2.33, 2.85], "O51": [-1.96, 0.63, 3.38], "O203": [0.13, -2.2, -3.43], "O128": [-1.97, 3.57, -0.73], "O86": [-3.58, -0.82, 2.03], "O82": [3.4, 1.7, 1.91]}}, "change of HSE06's formation energy in a cell of twice the area, eV": 0.0}], "to_add_to_HSE06's_formation_energies_eV": {"with O from monoclinic ZrO₂ that is in equilibrium with the element Zr": -5.4}, "agreement_of_the_functionals": {"formation_energies_of_one_sign": "2 of 3"}, "run_times": ["r²SCAN relaxation in our DFT code, 13 runs (266 to 267 atoms): 86 to 562 s each on 16 vCPUs (AMD EPYC, Intel Xeon).", "search of the defect's forms with the learned potential PET-MAD, 2 runs (266 atoms): 205 to 237 s each on 16 vCPUs (Intel Xeon).", "r²SCAN single point with a search for lower states in our DFT code, 4 runs (266 to 267 atoms): 264 to 1,031 s each on 16 vCPUs (AMD EPYC, AMD EPYC 9755, Intel Xeon).", "r²SCAN rough single points on the proposed forms in our DFT code (266 atoms): 185 s on 16 vCPUs (Intel Xeon).", "relaxations with a learned potential, and not DFT, 6 runs (266 atoms): 8 to 12 s each on one shared H100.", "HSE06 relaxation in our DFT code, 3 runs (266 to 267 atoms): 443 to 746 s each on 16 vCPUs (AMD EPYC, Intel Xeon 6975P-C).", "HSE06 single point with a search for lower states in our DFT code, 8 runs (266 to 267 atoms): 733 to 5,032 s each on 32 vCPUs (AMD EPYC, AMD EPYC 9755, Intel Xeon).", "HSE06 relaxation in our DFT code (266 atoms): 496 s on 32 vCPUs (AMD EPYC).", "HISS single point with a search for lower states in our DFT code, 3 runs (266 atoms): 1,045 to 1,717 s each on 32 vCPUs (AMD EPYC, Intel Xeon).", "HISS single point with a search for lower states in our DFT code (267 atoms): 72 s on one H100.", "TASK single point with a search for lower states in our DFT code, 4 runs (266 to 267 atoms): 221 to 624 s each on 16 vCPUs (AMD EPYC, Intel Xeon).", "HSE06 relaxation in our DFT code (534 atoms): 2,003 s on 60 vCPUs (Intel Xeon).", "HSE06 relaxation in our DFT code, 3 runs (533 atoms): 45 to 91 s each on one H100."]}